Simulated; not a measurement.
{"formula": "RaAgAmTe3", "space_group": "Cmcm", "property": "magnetic ground state among collinear orders", "method": {"name": "r²SCAN+rVV10", "program": "dft", "known_error": "On compounds of Ce, Yb and the actinides in our tests, it told rightly whether a magnet has a net moment or is an antiferromagnet in 29 of 41, and gave moments to 30 of 43 that have no magnetic order."}, "notes": ["The moments are spins alone, and a site's is that within a sphere whose radius is about 0.4 of its atom's shortest bond.", "A label such as Te1 counts that element's sites, in the structure's order.", "The values with spin–orbit coupling rest on a further run, with no atom moved and the spins started along c. All the others leave it out.", "Nearly all the compounds of Am and Ra from which the hull is built are copies of like elements' compounds, so a missing competing phase is likelier than usual.", "A partly filled 5f shell has several states in r²SCAN, and a calculation can end in one that is up to 0.1 eV per atom above the lowest, with another gap and another ranking of the magnetic orders. In our tests, r²SCAN's volumes for metals with moments on americium ran from 4 to 15% too large. In our tests against measurement, r²SCAN bound trivalent americium too weakly, by about 0.8 eV for each Am atom, and tetravalent by 0.4. So it can make americium divalent where it really isn't.", "The moments on americium are the spins alone, without the orbital moment. In trivalent americium, the usual kind, the orbital moment cancels the spin, so americium may really have no moment.", "DFT can miss strong correlation in the 5f bands of americium, so the real states at the Fermi level may be quite different.", "r²SCAN+rVV10 can give a metal moments that are too large, or that the real one lacks, and can choose the wrong order."], "caution": "Some of these results are doubtful; see the notes after them.", "structure": {"cell": {"a": 4.616, "b": 15.132, "c": 11.645}, "sites": [["Ag", "4c", 0, 0.4672, 0.25], ["Ra", "4c", 0, 0.7523, 0.25], ["Am", "4a", 0, 0, 0], ["Te", "4c", 0, 0.0737, 0.25], ["Te", "8f", 0, 0.3611, 0.0526]], "relaxed_in": "r²SCAN+rVV10", "starting_structure": "a guess, made by putting other elements into another crystal's structure, with its cell estimated from like compounds, by learned potentials and a fit to DFT's volumes"}, "values": {"magnetic_order": "antiferromagnetic", "kind_of_order_is_decided_in_this_method": false, "net_moment_μB_per_formula_unit": 0.0, "site_moments_μB": {"Am": [6.26, -6.26], "Te1": [0.09, -0.09], "Te2": [0.09, -0.09]}, "with_spin_orbit": {"sizes_of_spin_moments_μB": {"Am": 6.03}}, "without_it_on_the_same_k_points": {"sizes_of_spin_moments_μB": {"Am": 6.26}}, "list_of_orders": [{"order": "the ground state's order (spins opposed in none of the Am–Am pairs at 4.60 Å, none at 5.80 Å and all at 7.96 Å)", "energy_meV_per_magnetic_atom": -0.7}, {"order": "parallel spins", "energy_meV_per_magnetic_atom": 0}, {"order": "spins opposed in none of the Am–Am pairs at 4.60 Å, half at 5.80 Å and none at 7.96 Å", "energy_meV_per_magnetic_atom": 9.0}, {"order": "spins opposed in none of the Am–Am pairs at 4.60 Å, half at 5.80 Å and all at 7.96 Å", "energy_meV_per_magnetic_atom": 10.7}, {"order": "spins opposed in all of the Am–Am pairs at 4.60 Å, none at 5.80 Å and half at 7.96 Å", "energy_meV_per_magnetic_atom": 42}]}, "ground_state": {"method": "r²SCAN+rVV10", "program": "dft", "energy_above_hull_meV_per_atom": 0}, "notes_on_the_results": {"notes": ["By their coarse meshes of k-points, the list's energies can be several meV off.", "The magnetic order is undecided, since the lowest states are too close to rank with confidence. One of them has a net moment of 6.0 μB per formula unit, and the values are for another. Spins are parallel out to 7.43 Å, and opposed in all of the Am–Am pairs at 7.91 Å and in none at 9.23 Å. The spins form alternating (010) layers, 7.6 Å apart.", "This is the lowest state found from nine collinear starts. The list's distances and energies, per Am, are from rougher runs with fewer k-points, on the structure relaxed from parallel spins. With the two compared states relaxed and with the full k-points, this state lies 2.6 meV per Am below parallel spins. The list leaves out further states, from +30 up.", "Spin–orbit coupling takes the ground state's density of states at the Fermi level from 0.51 to 0.65 per eV per atom."]}}